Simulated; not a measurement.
{"formula": "Na2PbI4", "space_group": "Cmmm", "property": "point defect", "of": {"defect": "Mg on Na's site"}, "method": {"name": "r²SCAN+rVV10 supercell at one k-point, searched from several starting structures in PBEsol, corrected for its size, and set against HSE06's band edges", "program": "VASP 6.6.1, with our DFT code for the band edges and the permittivity, and pydefect 0.10.1 for the correction"}, "notes": ["Charges from +1 to −3 were calculated, in a supercell of 56 atoms whose images lie 12.8 Å apart. There, at one mean-value k-point, away from Γ, VASP relaxed 20 defect structures with PBEsol, and then, with r²SCAN+rVV10, the best at each charge that the defect held. A relaxation stops, often at its first step in the second functional, once it is predicted to gain under 4 meV more in the first or 8 meV in the second, and that gain is counted. One that runs out of steps may have up to 50 meV left. The size correction (after Kumagai and Oba) uses a static permittivity of 6.7 to 13.7 by axis.", "The remaining notes are on the crystal's structure and ground state.", "Without spin–orbit coupling, the gap in r²SCAN+rVV10 of a halide of Tl or Pb is typically about 10% too narrow.", "With spin–orbit coupling a gap in r²SCAN+rVV10 is usually too narrow, so it needn't be nearer the real one than the gap without."], "caution": "Some of these results are doubtful; see the notes after them.", "values": {"host_band_gap_eV": 3.57, "stable_charges": [1, 0], "further_charges_may_be_stable": true, "transition_levels": [{"charges": "+1/0", "above_valence_band_eV": null, "below_conduction_band_eV": null}], "formation_energy_with_fermi_level_at_valence_band_top_eV": {"+1": -1.3, "0": null}, "formation_energy_with_fermi_level_in_mid_gap_eV": 0.49, "growth_for_these_energies": {"favours_the_defect": "most", "chemical_potentials_from_elements_at_0_K_eV": {"Mg": -1.47, "Na": -1.85}, "in_equilibrium_with": ["elemental Pb", "solid NaI from the Materials Project", "solid PbI₂ from the Materials Project", "solid MgI₂ from the Materials Project"]}, "unpaired_electrons": {"+1": 0, "0": 1}}, "structure": {"cell": {"a": 8.981, "b": 12.824, "c": 4.543}, "sites": [["Na", "4e", 0.25, 0.25, 0], ["Pb", "2c", 0.5, 0, 0.5], ["I", "4g", 0.2434, 0, 0], ["I", "4j", 0, 0.2481, 0.5]], "relaxed_in": "r²SCAN+rVV10", "starting_structure": "a calculated one from the Alexandria database"}, "ground_state": {"method": "r²SCAN+rVV10", "program": "our DFT code", "energy_above_hull_meV_per_atom": 2, "magnetic_order": "none"}, "notes_on_the_results": {"notes": ["Aligned by the mean electrostatic potential, HSE06's valence-band top lies 0.26 eV below r²SCAN+rVV10's, and its conduction-band bottom 0.12 eV above r²SCAN+rVV10's, whose gap is 3.18 eV with the supercell's settings. These values leave out spin–orbit coupling, which narrows the ground state's gap by 0.64 eV. Unless it is said below, a deep level stays put while those edges move, so its depth changes by that edge's shift.", "The charges' crossing (+1/−2) lies 3.08 eV above the valence-band top.", "At a charge of +1, it has 6 I at 2.99 Å, where Na had 6 I at 3.20 Å. At a charge of −2, with one unpaired electron and 65% of the atoms' spin on two Pb, it has 2 Pb at 2.96 to 3.47 Å and 5 I at 2.97 to 3.57 Å, where Na had 6 I at 3.20 Å (of which 1 I is now 4.05 Å away), and lies 0.5 Å off the site, and one Pb atom has moved 1.6 Å towards the defect's site. At a charge of −3, it has 1 Pb at 2.84 Å and 3 I at 2.97 to 3.07 Å, where Na had 6 I at 3.20 Å (of which 3 I are now 3.56 to 3.97 Å away), and lies 0.4 Å off the site, and one Pb atom has moved 1.8 Å towards the defect's site. At a charge of 0 the defect has the localised electron. It is shared by two Pb, which close from 4.57 to 3.48 Å and hold 29% of its orbital each.", "At a charge of −1 it or the atoms near it can rearrange, but the best such structure that was found misses being stable by 0.09 eV where it comes nearest: it has 5 I at 2.96 to 3.41 Å and 2 Pb at 3.10 to 3.45 Å, where Na had 6 I at 3.20 Å (of which 1 I is now 4.08 Å away), and lies 0.5 Å off the site, and one Pb atom has moved 1.4 Å towards the defect's site.", "These energies put the crystal 2 meV per atom above its competing phases of other formulas, which is within the functional's error, so it is taken as level with them, which narrows the chemical potentials' range or fixes them.", "The following capture's numbers are only for information, and aren't settled, since the energy of one of its two charges isn't. At a charge of 0 the defect can capture a hole from the valence-band top, which frees 2.76 eV. The atoms then move, by 14.8 amu^½ Å in mass-weighted distance, and give 1.21 eV to phonons, so the emission peaks at 1.54 eV. Of that relaxation, 0.21 eV is the correction for the cell's size, mostly for the ions' polarisation beyond it. The motion and its forces are only those within the cell. By the forces that set off that motion, the phonons' mean energy is 9 meV, and so the Huang–Rhys factor is 137. That makes the band 0.24 eV wide at half its height in the cold, and 0.59 eV at 300 K. The two states' parabolas cross 0.49 eV up, which is the classical barrier to capture without light. Any error in HSE06's gap passes into these energies.", "At a charge of 0 the electron is loosely trapped. In our tests such ones came out up to 1.1 eV deeper than in HSE06, so that charge's energy and levels aren't settled. Whether a charge more negative than 0 is stable isn't known, since that turns on an energy that this method can't give.", "These numbers aren't settled, and are only for information. With the Fermi level at the valence-band top, the formation energy came out at 1.46 eV at a charge of 0, 4.79 eV at −1, 7.95 eV at −2 and 11.45 eV at −3. A localised carrier's energy is from an orbital of the distorted cell without it, and moves with its band edge from r²SCAN to HSE06. Counted from the valence-band top, the runs put the level (+1/0) at 2.76 eV, the level (0/−2) at 3.24 eV and the level (−2/−3) at 3.50 eV.", "I₂ is taken as no richer than at 1000 K and 1 bar, and all else is at 0 K. With the Fermi level less than 1.30 eV above the valence-band top its energy is below zero, so it would form until it had pushed the Fermi level back.", "This Mg has its usual valence at a charge of +1, so at −2 and −3 the last electrons may be trapped on the host's atoms beside it. Only the nearest neighbours are listed, so longer bonds may be left out. In such a compound of Pb, HSE06's gap may be too wide as well as too narrow, and the levels' depths err with it. The edges' error also passes into the formation energies of charged states, and of those with a shallow or localised carrier."], "on_the_method": {"known_error": "Twenty donors' levels were 0.15 eV from measured ones on average, but the seven deeper than 0.1 eV were 0.4 off and the worst 1.4; formation energies were 0.5 eV off for Schottky and Frenkel pairs, nearly all in halides, and a like calculation of neutral oxygen vacancies was 0.8 eV off."}}, "run_times": {"this_property": ["Our DFT code, r²SCAN single point, 2 runs (7 atoms): 7 s (32 k-points) and 9 s (144 k-points) on 4 vCPUs (Intel Xeon).", "Our DFT code, r²SCAN single point with band energies, 3 runs (7 atoms): from 6 s (105 k-points, bands at 4 k-points) to 9 s (32 k-points, bands at 64 k-points) on 4 vCPUs, summing to 22 s.", "Our DFT code, HSE06 single point with band energies (7 atoms, 36 k-points, bands at 5 k-points): 66 s on 16 vCPUs (Intel Xeon).", "Our DFT code, r²SCAN DFPT Γ-point phonons, permittivity and Born charges with their ground state (7 atoms, 32 k-points, 150-point k-mesh for the density and further k-points of its own for the field's response): 26 s on 16 vCPUs (Intel Xeon).", "pydefect, finite-size charge corrections, 28 runs: 2 to 4 s each on 4 vCPUs, summing to 63 s.", "Its runs, timed or not, include those on the perfect crystal, and any on an element, but not those behind its hull of competing phases."]}}